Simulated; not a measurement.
{"formula": "C6H12N2S2", "space_group": "P2_1/c", "property": "band gap", "method": {"name": "HSE06, without phonons or spin–orbit coupling, but for the values that name the coupling", "program": "dft", "known_error": "In our tests on crystals of molecules or rare-gas atoms, HSE06's gap was 2 to 4.6 eV narrower than our G₀W₀'s and 3.8 narrower than one measured band gap, though 0.3 above one edge of absorption."}, "notes": ["HSE06's band edges were sought on its k-mesh, at points where the ground state's bands lie at or near their edges, and where its own levels pointed to a narrower gap. So a place that symmetry doesn't fix is usually taken from those bands, and is only rough.", "Coordinates of k are in the reciprocal axes of the conventional cell."], "structure": {"cell": {"a": 9.479, "b": 4.847, "c": 10.156, "beta": 123.11}, "sites": [["C", "4e", 0.0391, 0.1056, 0.0662], ["C", "4e", 0.2405, 0.6196, 0.8036], ["C", "4e", 0.3609, 0.09, 0.3035], ["H", "4e", 0.0422, 0.7128, 0.9695], ["H", "4e", 0.0599, 0.1571, 0.2724], ["H", "4e", 0.2433, 0.6889, 0.248], ["H", "4e", 0.2728, 0.6673, 0.9221], ["H", "4e", 0.3859, 0.2617, 0.3834], ["H", "4e", 0.48, -0.0019, 0.3333], ["N", "4e", 0.071, 0.5016, 0.712], ["S", "4e", 0.2488, 0.2096, 0.1013]], "relaxed_in": "r²SCAN+rVV10", "starting_structure": "a measured one from the Crystallography Open Database"}, "values": {"band_gap_eV": 5.18, "gap_type": "indirect", "valence_top_at": "Γ", "conduction_bottom_at": "near k = (0.26, 0, −0.45)", "least_direct_gap_eV": 5.25, "least_direct_gap_at": "near k = (0.06, 0, −0.11)", "band_gap_with_spin_orbit_eV": 5.18}, "ground_state": {"method": "r²SCAN+rVV10", "program": "dft", "energy_above_hull_meV_per_atom": 147, "band_gap_eV": 4.16, "magnetic_order": "none"}, "notes_on_the_results": {"notes": ["At their nearest, the two edges' k-points lie 0.28 Å⁻¹ apart.", "Spin–orbit coupling doesn't change the gap in r²SCAN on this structure, and so is taken not to change HSE06's.", "The remaining notes are on the crystal's structure and ground state.", "Its volume ends 6% smaller than in the measured structure from which it began. The calculation leaves out thermal and zero-point expansion.", "Another structure of this formula, in space group C2/c, made of separate C₆H₁₀N₂ and SH groups, lies 16 meV per atom below the crystal."]}, "run_times": {"this_property": ["HSE06 single point with band energies (44 atoms, 16 k-points, bands at 6 k-points): 11 s on 16 vCPUs (AMD EPYC).", "r²SCAN single point, 2 runs (44 atoms): 5 s (32 k-points) and 11 s (96 k-points) on 16 vCPUs (AMD EPYC).", "r²SCAN single point with band energies, 3 runs (44 atoms, 32 k-points): from 5 s (bands at 10 k-points) to 14 s (bands at 69 k-points) on 16 vCPUs (AMD EPYC), summing to 26 s.", "r²SCAN+SOC single point with band energies (44 atoms, 32 k-points, with a search for the band edges over many further k-points): 13 s on 16 vCPUs (AMD EPYC).", "Together these used 18 vCPU-minutes.", "Of these, the runs added for a study of the band edges with spin–orbit coupling (methods run: r²SCAN, r²SCAN+SOC) used 15 vCPU-minutes.", "A calculation may also rest on runs that weren't added for it."]}}